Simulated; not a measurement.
{"series": "Responses to fields and strains: Hf0.5Zr0.5O2 with 4 X on cation sites, in a cell of 32 formula units, as a (111) film at -2% strain", "what_changes": "the element X", "about": "These values are gathered from the members' own records, and the series may have further members that aren't given here. A pair of members is compared in the methods that have both. The methods disagree on it if two put it in opposite orders, each by more than any stated margin, and it's otherwise too close to tell if one is within that margin. Signs are counted likewise. A percentage is null where the mean size is within the margin. Agreement between methods doesn't show that they're right.", "quantities": [{"quantity": "the polar phase's static permittivity normal to the film", "methods_and_checks": ["DFT, for one domain at 0 K, from structures that the learned potential PET-MAD proposed. Each functional has its own relaxations. Against measurements, the static permittivity of stress-free cells in r²SCAN+rVV10 had errors of −31 to +145% (8 values) in HfO2 and its alloys and −11 to +27% (6 values) in ZrO2 and its alloys."], "members": [{"member": "Ce", "r²SCAN+rVV10": 26.1, "r²SCAN": 27.1, "PBEsol": 27.7, "LDA": 26.1}, {"member": "Ti", "r²SCAN+rVV10": 26.6, "r²SCAN": 27.8, "PBEsol": 28.1, "LDA": 26.0}], "agreement": {"margin": 0.3, "all methods": {"on_each_member's_sign": {"agree": 2, "disagree": 0}, "on_each_pair's_order": {"agree": 0, "disagree": 0, "too_close_to_tell": 1}}, "r²SCAN against r²SCAN+rVV10": {"on_each_member's_sign": {"agree": 2, "disagree": 0}, "on_each_pair's_order": {"agree": 1, "disagree": 0}, "mean_difference": 1.1, "mean_absolute_difference_as_percent_of_the_mean_size": 4.2, "mean_absolute_difference_in_changes_between_members_as_percent_of_their_mean_size": 40.0}, "PBEsol against r²SCAN+rVV10": {"on_each_member's_sign": {"agree": 2, "disagree": 0}, "on_each_pair's_order": {"agree": 1, "disagree": 0}, "mean_difference": 1.55, "mean_absolute_difference_as_percent_of_the_mean_size": 5.9, "mean_absolute_difference_in_changes_between_members_as_percent_of_their_mean_size": 20.0}, "LDA against r²SCAN+rVV10": {"on_each_member's_sign": {"agree": 2, "disagree": 0}, "on_each_pair's_order": {"agree": 0, "disagree": 0, "too_close_to_tell": 1}, "mean_difference": -0.3, "mean_absolute_difference_as_percent_of_the_mean_size": 1.1, "mean_absolute_difference_in_changes_between_members_as_percent_of_their_mean_size": 120.0}}}, {"quantity": "the polar phase's e33, in C/m²", "methods_and_checks": ["DFT, for one domain at 0 K, from structures that the learned potential PET-MAD proposed. Each functional has its own relaxations. Signs are for an axis along the polarisation, as counted from the fluorite structure. This quantity wasn't checked against measurements in HfO2 or ZrO2."], "members": [{"member": "Ce", "r²SCAN+rVV10": -2.04, "r²SCAN": -1.76, "PBEsol": -1.9, "LDA": -2.2}, {"member": "Ti", "r²SCAN+rVV10": -2.06, "r²SCAN": -2.03, "PBEsol": -1.92, "LDA": -2.12}], "agreement": {"margin": 0.015, "all methods": {"on_each_member's_sign": {"agree": 2, "disagree": 0}, "on_each_pair's_order": {"agree": 0, "disagree": 1}}, "r²SCAN against r²SCAN+rVV10": {"on_each_member's_sign": {"agree": 2, "disagree": 0}, "on_each_pair's_order": {"agree": 1, "disagree": 0}, "mean_difference": 0.155, "mean_absolute_difference_as_percent_of_the_mean_size": 7.6, "mean_absolute_difference_in_changes_between_members_as_percent_of_their_mean_size": 1250.0}, "PBEsol against r²SCAN+rVV10": {"on_each_member's_sign": {"agree": 2, "disagree": 0}, "on_each_pair's_order": {"agree": 1, "disagree": 0}, "mean_difference": 0.14, "mean_absolute_difference_as_percent_of_the_mean_size": 6.8, "mean_absolute_difference_in_changes_between_members_as_percent_of_their_mean_size": 0.0}, "LDA against r²SCAN+rVV10": {"on_each_member's_sign": {"agree": 2, "disagree": 0}, "on_each_pair's_order": {"agree": 0, "disagree": 1}, "mean_difference": -0.11, "mean_absolute_difference_as_percent_of_the_mean_size": 5.4, "mean_absolute_difference_in_changes_between_members_as_percent_of_their_mean_size": 500.0}}}, {"quantity": "the polar phase's d33 with its plane clamped, in pm/V", "methods_and_checks": ["DFT, for one domain at 0 K, from structures that the learned potential PET-MAD proposed. Each functional has its own relaxations. Signs are for an axis along the polarisation, as counted from the fluorite structure. This quantity wasn't checked against measurements in HfO2 or ZrO2."], "members": [{"member": "Ce", "r²SCAN+rVV10": -4.09, "r²SCAN": -4.73, "PBEsol": -3.99, "LDA": -3.35}, {"member": "Ti", "r²SCAN+rVV10": -3.41, "r²SCAN": -4.58, "PBEsol": -3.18, "LDA": -2.51}], "agreement": {"margin": 0.05, "all methods": {"on_each_member's_sign": {"agree": 2, "disagree": 0}, "on_each_pair's_order": {"agree": 1, "disagree": 0}}, "r²SCAN against r²SCAN+rVV10": {"on_each_member's_sign": {"agree": 2, "disagree": 0}, "on_each_pair's_order": {"agree": 1, "disagree": 0}, "mean_difference": -0.905, "mean_absolute_difference_as_percent_of_the_mean_size": 24.1, "mean_absolute_difference_in_changes_between_members_as_percent_of_their_mean_size": 77.9}, "PBEsol against r²SCAN+rVV10": {"on_each_member's_sign": {"agree": 2, "disagree": 0}, "on_each_pair's_order": {"agree": 1, "disagree": 0}, "mean_difference": 0.165, "mean_absolute_difference_as_percent_of_the_mean_size": 4.4, "mean_absolute_difference_in_changes_between_members_as_percent_of_their_mean_size": 19.1}, "LDA against r²SCAN+rVV10": {"on_each_member's_sign": {"agree": 2, "disagree": 0}, "on_each_pair's_order": {"agree": 1, "disagree": 0}, "mean_difference": 0.82, "mean_absolute_difference_as_percent_of_the_mean_size": 21.9, "mean_absolute_difference_in_changes_between_members_as_percent_of_their_mean_size": 23.5}}}, {"quantity": "the tetragonal phase's static permittivity normal to the film, with its fourfold axis at about 55° to the film's normal", "methods_and_checks": ["DFT, for one domain at 0 K, from structures that the learned potential PET-MAD proposed. Each functional has its own relaxations. Against measurements, the static permittivity of stress-free cells in r²SCAN+rVV10 had errors of −31 to +145% (8 values) in HfO2 and its alloys and −11 to +27% (6 values) in ZrO2 and its alloys."], "members": [{"member": "Ce", "note": "In r²SCAN+rVV10, r²SCAN and PBEsol the tetragonal cell has distorted with the cell's own period, and only 25 to 61% of the Hf and Zr that could have eight bonds keep them. That can halve its permittivity. The other methods are in a less distorted form.", "r²SCAN+rVV10": 52.0, "r²SCAN": 32.1, "PBEsol": 42.5, "LDA": 62.5}, {"member": "Ti", "note": "In every method the tetragonal cell has distorted with the cell's own period, and only 46 to 50% of the Hf and Zr that could have eight bonds keep them. That can halve its permittivity. The tetragonal phase's ions don't respond linearly to fields of ±1 MV/cm in r²SCAN+rVV10, so its linear values may hold only for much smaller ones.", "r²SCAN+rVV10": 52.9, "r²SCAN": 43.9, "PBEsol": 46.5, "LDA": 31.7}], "agreement": {"margin": 0.3, "all methods": {"on_each_member's_sign": {"agree": 2, "disagree": 0}, "on_each_pair's_order": {"agree": 0, "disagree": 1}}, "r²SCAN against r²SCAN+rVV10": {"on_each_member's_sign": {"agree": 2, "disagree": 0}, "on_each_pair's_order": {"agree": 1, "disagree": 0}, "mean_difference": -14.4, "mean_absolute_difference_as_percent_of_the_mean_size": 27.6, "mean_absolute_difference_in_changes_between_members_as_percent_of_their_mean_size": 1211.1}, "PBEsol against r²SCAN+rVV10": {"on_each_member's_sign": {"agree": 2, "disagree": 0}, "on_each_pair's_order": {"agree": 1, "disagree": 0}, "mean_difference": -7.95, "mean_absolute_difference_as_percent_of_the_mean_size": 15.2, "mean_absolute_difference_in_changes_between_members_as_percent_of_their_mean_size": 344.4}, "LDA against r²SCAN+rVV10": {"on_each_member's_sign": {"agree": 2, "disagree": 0}, "on_each_pair's_order": {"agree": 0, "disagree": 1}, "mean_difference": -5.35, "mean_absolute_difference_as_percent_of_the_mean_size": 30.2, "mean_absolute_difference_in_changes_between_members_as_percent_of_their_mean_size": 3522.2}}}]}